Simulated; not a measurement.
{"formula": "MgCo(OH)2Cl2", "space_group": "P3m1", "property": "band gap", "method": {"name": "HSE06, without phonons or spin–orbit coupling", "program": "dft", "known_error": "In our tests on 44 magnetic insulators of 3d metals, HSE06 missed the measured gap, mostly an edge of absorption, by 0.7 eV on average, and was usually too wide."}, "notes": ["The least direct gap is taken within one spin.", "Excitations within a partly filled d shell can absorb light far below this gap.", "The remaining notes are on the crystal's structure and ground state.", "r²SCAN+U+rVV10 can choose the wrong magnetic order, or give one to a crystal that really has none."], "caution": "The crystal's structure or ground state is in some doubt; see the notes after the results.", "values": {"band_gap_eV": 4.57, "gap_type": "between opposite spins", "valence_top_at": "A", "conduction_bottom_at": "A", "least_direct_gap_eV": 4.79, "least_direct_gap_at": "L", "sizes_of_the_largest_moments_within_atomic_spheres_μB": {"Co": 2.62}}, "structure": {"cell": {"a": 3.365, "c": 10.165}, "sites": [["Mg", "1a", 0, 0, 0], ["Co", "1b", "1/3", "2/3", 0.4989], ["O", "1c", "2/3", "1/3", 0.0754], ["O", "1c", "2/3", "1/3", 0.574], ["H", "1c", "2/3", "1/3", 0.1707], ["H", "1c", "2/3", "1/3", 0.6694], ["Cl", "1a", 0, 0, 0.3428], ["Cl", "1b", "1/3", "2/3", 0.8386]], "relaxed_in": "r²SCAN+U+rVV10 (U = 2.3 eV on Co)", "starting_structure": "a calculated one from the Open Quantum Materials Database"}, "ground_state": {"method": "r²SCAN+U+rVV10", "program": "dft", "energy_above_hull_meV_per_atom": 30, "band_gap_eV": 3.46, "magnetic_order": "ferromagnetic", "kind_of_order_is_decided_in_this_method": false}, "notes_on_the_results": {"notes": ["The valence top is in the majority spin, and the conduction bottom in the other.", "The remaining notes are on the crystal's structure and ground state.", "The magnetic order is undecided, since the lowest states are too close to rank with confidence."]}, "run_times": {"this_property": ["HSE06 single point (8 atoms, 72 k-points, spin-polarised): 20 s on 16 vCPUs (Intel Xeon)."]}}